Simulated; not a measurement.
{"formula": "InAlTe2", "space_group": "I4/mcm", "property": "refractive index and optical absorption", "method": {"name": "r²SCAN with spin–orbit coupling, by independent particles, with the shift that would give HSE06's gap without the coupling, and without excitons, local fields or phonons", "program": "dft"}, "notes": ["Optical spectrum by independent particles, in the DFT code with r²SCAN and spin–orbit coupling, on the structure that r²SCAN+rVV10 relaxed, without excitons, local fields or phonons. Each transition is smeared by 0.1 eV, which limits how well an onset is placed."], "caution": "Some of these results are doubtful; see the notes after them.", "values": {"refractive_index_at_589_nm": null, "onset_of_direct_absorption_at_1_per_μm_eV": null}, "structure": {"cell": {"a": 8.495, "c": 6.717}, "sites": [["In", "4a", 0, 0, 0.25], ["Al", "4b", 0, 0.5, 0.25], ["Te", "8h", 0.1695, 0.6695, 0]], "relaxed_in": "r²SCAN+rVV10", "starting_structure": "a calculated one, made by putting other elements into a structure from the Materials Project or the Crystallography Open Database and relaxing it with the learned potential PET-OMat"}, "ground_state": {"method": "r²SCAN+rVV10", "program": "dft", "energy_above_hull_meV_per_atom": 0, "magnetic_order": "none"}, "notes_on_the_results": {"notes": ["Since the unshifted direct gap with the coupling is so narrow, none of the figures in these notes is given as a value.", "Every transition is moved up by 0.14 eV, which without the coupling would make the least direct gap 0.26 eV, as in HSE06. The coupling widens r²SCAN's least direct gap by 0.01 eV, to 0.14 eV, which the shift makes 0.27 eV. It narrows r²SCAN's band gap by 0.01 eV, and the same change turns the 0.20 eV in HSE06 into 0.19 eV.", "Averaged over polarisations, absorption reaches 1 per μm (10⁴ cm⁻¹) at 1.40 eV, which is 1.21 eV above the band gap of 0.19 eV, and 10 per μm at 2.02 eV. At 589 nm (2.10 eV) it is 13 per μm. Direct absorption that is under 1 per μm, but can still matter in a thick piece, begins at the least direct gap of 0.27 eV. The value at 589 nm is rough: near that height above the edge, a sum on this k-mesh without the coupling is up to 20% off the converged absorption. The absorption that is given below without the coupling is the converged one.", "Some polarisation reaches 1 per μm at 1.33 eV, and at 1.72 eV all of them do, a spread of 0.40 eV. By axis, it is first reached at 1.33 eV across c and 1.72 eV along c.", "Up to 7 eV, the mean ε₂ has a peak of 18 at 4.1 eV.", "With the ions held, the mean permittivity is 11.80 in the static limit, for a long-wave index of 3.43 and a birefringence of 0.132. At 589 nm the mean refractive index is 4.32 (4.18 across c and 4.60 along c), with a birefringence of 0.418. That photon's energy lies above the direct gap, so the index there is the real part of a complex one, and can change fast with the wavelength. The mean index rises by 0.2501 from 656 to 486 nm, for an Abbe number of 13.3, which doesn't count, since the crystal absorbs at or near those wavelengths.", "Sunlight (AM1.5G) offers 69.0 mA/cm² above the band gap of 0.19 eV, of which a film 500 nm thick on a mirror, with no reflection at its front, absorbs 39.2 by direct transitions. With only the radiative loss of a perfect absorber with that gap, the film's efficiency would be 0.5%.", "Without the coupling, by the same functional and shift, absorption would reach 1 per μm at 1.51 eV, which is 1.31 eV above its band gap of 0.20 eV; the spread between polarisations would be 0.48 eV; at 589 nm the absorption would be 11 per μm and the index 4.40; the film's efficiency would be 0.5%.", "The shift exceeds the unshifted direct gap with the coupling, so the strength of the absorption near the edge is uncertain. With the coupling the unshifted direct gap is under 0.15 eV. In this sum one k-point at so narrow a gap stands for its whole cell of the mesh, or is missed, so the absorption near the edge and the permittivity can be out several times over.", "The remaining notes are on the crystal's structure and ground state.", "In r²SCAN+rVV10, a gap as narrow as this crystal's is often half the real one, or less."], "on_the_method": {"known_error": "Our tests don't cover a spectrum that fails its checks."}}, "run_times": {"this_property": ["r²SCAN single point, 3 runs (8 atoms): from 8 s (45 k-points) to 13 s (360 k-points) on 4 vCPUs (AMD EPYC), summing to 31 s.", "r²SCAN single point with band energies, 2 runs (8 atoms, 192 k-points): 11 s (bands at 14 k-points) and 19 s (bands at 95 k-points) on 4 vCPUs (AMD EPYC).", "HSE06 single point with band energies, 3 runs (8 atoms, 4×4×4 k-mesh): from 18 s (bands at 2 k-points) to 39 s (bands at 3 k-points) on 16 vCPUs, summing to 77 s.", "r²SCAN+SOC single point with band energies (8 atoms, 5×5×5 k-mesh, with a search for the band edges over many further k-points): 10 s on 16 vCPUs (AMD EPYC).", "r²SCAN+SOC ground state and band symmetries (8 atoms, 4×4×4 k-mesh): 21 s on 16 vCPUs (AMD EPYC).", "r²SCAN+SOC single point with independent-particle optics (8 atoms, 5×5×5 k-mesh, 20×20×20 k-mesh for the optics, 86 empty bands): 19 min on 32 vCPUs (AMD EPYC).", "r²SCAN single point with independent-particle optics (8 atoms, 5×5×5 k-mesh, 20×20×20 k-mesh for the optics, 43 empty bands): 2.3 min on 16 vCPUs (AMD EPYC).", "r²SCAN single point with independent-particle optics (8 atoms, 256 k-points, 43 empty bands): 3.3 min on 4 vCPUs (AMD EPYC).", "Together these used 12 vCPU-hours."]}}